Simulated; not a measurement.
{"material": "amorphous Zr₀.₇Mg₀.₃O₁.₇ on GaN", "family": "amorphous insulators on GaN and silicon carbide", "design": {"channel": "GaN", "host": "Zr", "guest": "Mg", "share": 0.3, "nitrogen": 0}, "what": "one periodic stack of amorphous Zr₀.₇Mg₀.₃O₁.₇ and GaN(0001), with two interfaces", "formula": "Ga120Mg12Zr28H18N120O77", "method": "Quenched from the melt with the learned potential PET-MAD, and partly relaxed in r²SCAN with the channel's inner planes held. The barriers use this stack's line-up, HSE06 edges for the channel, and dielectric-dependent PBE0 edges for the vibrating glass. The channel is two mirrored halves, whose backs are capped with hydrogen and face each other across a gap.", "check_against_measurements": {"summary": "Barriers for holes were compared with 18 photoemission values from three groups, mostly of simple oxides on GaN. A change of insulator within one group's values was 0.63 eV off, against 1.03 eV for predicting no change, but among the metal oxides alone it was hardly better than predicting no change. Barriers for electrons failed the same check (1.6 eV off, no better than no change), and oxynitrides, the interface's own dipole and the other properties are unchecked.", "properties": {"barrier for holes": {"bar": "missed, with an error in a change of 0.63 eV, where 0.5 was allowed and predicting no change gives 1.03", "least_change_taken_as_resolved": "0.65 eV"}}, "failed": {"barrier for electrons": "an error in a change of 1.63 eV, against a bar of 0.50 and 1.60 for predicting no change"}}, "caveats": ["The hybrid's gaps of these glasses can miss those of real films by about 2 eV either way. Silica's is 9.9 eV against a measured 8.9 (Afanas'ev and Stesmans, 2000), and MgO's barriers on GaN are 2.3 eV for holes and 0.1 for electrons, against a measured 1.2 and 2.8 (Supardan and colleagues, 2019)."], "caution": "Some of these results are doubtful; see the notes after them.", "against_photoemission": "This very pair wasn't compared. In the check's ZrO₂ on GaN, the insulator's conduction edge over the channel's valence edge is 0.32 eV below one group's measured value, and the barrier for holes is 0.75 eV above one group's measured value. This design may miss by another amount.", "quench_ps": 13.8, "barriers_ev": {"electrons": 0.837, "holes": 1.729}, "r2scan_gap_at_one_k_point_ev": 2.333, "largest_force_left_ev_angstrom": 0.103, "structure_from_learned_potential": {"lattice_angstrom": [[9.567, 5.524, 0.0], [-9.567, 5.524, 0.0], [0.0, 0.0, 44.403]], "sites_fractional": [["Ga", 0.9977, 0.5012, 0.6323], ["Ga", 0.1681, 0.8351, 0.6323], ["Ga", 0.9969, 0.001, 0.6327], ["Ga", 0.1651, 0.3321, 0.6328], ["Ga", 0.3295, 0.6642, 0.6282], ["Ga", 0.3327, 0.168, 0.6317], ["Ga", 0.499, 0.5004, 0.6309], ["Ga", 0.6647, 0.833, 0.6301], ["Ga", 0.5008, 0.0017, 0.6325], ["Ga", 0.6683, 0.3339, 0.6329], ["Ga", 0.8318, 0.6666, 0.632], ["Ga", 0.8326, 0.1679, 0.6309], ["N", 0.1629, 0.6672, 0.617], ["N", 0.3335, 0.001, 0.6179], ["N", 0.165, 0.1652, 0.6176], ["N", 0.3308, 0.4965, 0.6166], ["N", 0.4974, 0.8345, 0.617], ["N", 0.5017, 0.3343, 0.618], ["N", 0.6658, 0.6655, 0.6167], ["N", 0.8312, 0.0005, 0.6168], ["N", 0.6659, 0.1676, 0.6173], ["N", 0.8322, 0.5005, 0.6176], ["N", 0.0007, 0.8348, 0.6187], ["N", 0.9999, 0.3364, 0.6178], ["Ga", 0.1653, 0.6667, 0.5731], ["Ga", 0.3335, 0.0001, 0.5738], ["Ga", 0.1664, 0.1663, 0.5737], ["Ga", 0.3328, 0.4986, 0.573], ["Ga", 0.5002, 0.8344, 0.5731], ["Ga", 0.5007, 0.3334, 0.5738], ["Ga", 0.6667, 0.6662, 0.5731], ["Ga", 0.8335, 0.0003, 0.5732], ["Ga", 0.6665, 0.1669, 0.5735], ["Ga", 0.8331, 0.4998, 0.5737], ["Ga", 0.0003, 0.8338, 0.5741], ["Ga", 0.0004, 0.3341, 0.5737], ["N", 0.0, 0.5, 0.559], ["N", 0.1667, 0.8333, 0.559], ["N", 0.0, 0.0, 0.559], ["N", 0.1667, 0.3333, 0.559], ["N", 0.3333, 0.6667, 0.559], ["N", 0.3333, 0.1667, 0.559], ["N", 0.5, 0.5, 0.559], ["N", 0.6667, 0.8333, 0.559], ["N", 0.5, 0.0, 0.559], ["N", 0.6667, 0.3333, 0.559], ["N", 0.8333, 0.6667, 0.559], ["N", 0.8333, 0.1667, 0.559], ["Ga", 0.0, 0.5, 0.5149], ["Ga", 0.1667, 0.8333, 0.5149], ["Ga", 0.0, 0.0, 0.5149], ["Ga", 0.1667, 0.3333, 0.5149], ["Ga", 0.3333, 0.6667, 0.5149], ["Ga", 0.3333, 0.1667, 0.5149], ["Ga", 0.5, 0.5, 0.5149], ["Ga", 0.6667, 0.8333, 0.5149], ["Ga", 0.5, 0.0, 0.5149], ["Ga", 0.6667, 0.3333, 0.5149], ["Ga", 0.8333, 0.6667, 0.5149], ["Ga", 0.8333, 0.1667, 0.5149], ["N", 0.1667, 0.6667, 0.5005], ["N", 0.3333, 1.0, 0.5005], ["N", 0.1667, 0.1667, 0.5005], ["N", 0.3333, 0.5, 0.5005], ["N", 0.5, 0.8333, 0.5005], ["N", 0.5, 0.3333, 0.5005], ["N", 0.6667, 0.6667, 0.5005], ["N", 0.8333, 1.0, 0.5005], ["N", 0.6667, 0.1667, 0.5005], ["N", 0.8333, 0.5, 0.5005], ["N", 0.0, 0.8333, 0.5005], ["N", 1.0, 0.3333, 0.5005], ["Ga", 0.1667, 0.6667, 0.4564], ["Ga", 0.3333, 1.0, 0.4564], ["Ga", 0.1667, 0.1667, 0.4564], ["Ga", 0.3333, 0.5, 0.4564], ["Ga", 0.5, 0.8333, 0.4564], ["Ga", 0.5, 0.3333, 0.4564], ["Ga", 0.6667, 0.6667, 0.4564], ["Ga", 0.8333, 1.0, 0.4564], ["Ga", 0.6667, 0.1667, 0.4564], ["Ga", 0.8333, 0.5, 0.4564], ["Ga", 0.0, 0.8333, 0.4564], ["Ga", 1.0, 0.3333, 0.4564], ["N", 0.0, 0.5, 0.442], ["N", 0.1667, 0.8333, 0.442], ["N", 0.0, 0.0, 0.442], ["N", 0.1667, 0.3333, 0.442], ["N", 0.3333, 0.6667, 0.442], ["N", 0.3333, 0.1667, 0.442], ["N", 0.5, 0.5, 0.442], ["N", 0.6667, 0.8333, 0.442], ["N", 0.5, 0.0, 0.442], ["N", 0.6667, 0.3333, 0.442], ["N", 0.8333, 0.6667, 0.442], ["N", 0.8333, 0.1667, 0.442], ["Ga", 0.0, 0.5, 0.3979], ["Ga", 0.1667, 0.8333, 0.3979], ["Ga", 0.0, 0.0, 0.3979], ["Ga", 0.1667, 0.3333, 0.3979], ["Ga", 0.3333, 0.6667, 0.3979], ["Ga", 0.3333, 0.1667, 0.3979], ["Ga", 0.5, 0.5, 0.3979], ["Ga", 0.6667, 0.8333, 0.3979], ["Ga", 0.5, 0.0, 0.3979], ["Ga", 0.6667, 0.3333, 0.3979], ["Ga", 0.8333, 0.6667, 0.3979], ["Ga", 0.8333, 0.1667, 0.3979], ["N", 0.1667, 0.6667, 0.3835], ["N", 0.3333, 1.0, 0.3835], ["N", 0.1667, 0.1667, 0.3835], ["N", 0.3333, 0.5, 0.3835], ["N", 0.5, 0.8333, 0.3835], ["N", 0.5, 0.3333, 0.3835], ["N", 0.6667, 0.6667, 0.3835], ["N", 0.8333, 1.0, 0.3835], ["N", 0.6667, 0.1667, 0.3835], ["N", 0.8333, 0.5, 0.3835], ["N", 0.0, 0.8333, 0.3835], ["N", 1.0, 0.3333, 0.3835], ["H", 0.3333, 1.0, 0.3605], ["H", 0.1667, 0.1667, 0.3605], ["H", 0.3333, 0.5, 0.3605], ["H", 0.5, 0.8333, 0.3605], ["H", 0.6667, 0.6667, 0.3605], ["H", 0.6667, 0.1667, 0.3605], ["H", 0.8333, 0.5, 0.3605], ["H", 0.0, 0.8333, 0.3605], ["H", 1.0, 0.3333, 0.3605], ["Ga", 0.0004, 0.4972, 0.0027], ["Ga", 0.1683, 0.8339, 0.0006], ["Ga", 0.0009, 0.9985, 0.9994], ["Ga", 0.168, 0.3328, 0.9993], ["Ga", 0.3413, 0.6681, 0.0016], ["Ga", 0.3336, 0.1666, 0.0009], ["Ga", 0.5035, 0.5004, 0.9995], ["Ga", 0.6712, 0.8337, 0.9969], ["Ga", 0.5022, 0.9993, 0.9988], ["Ga", 0.6658, 0.3311, 0.001], ["Ga", 0.835, 0.6657, 1.0], ["Ga", 0.8342, 0.1641, 0.9996], ["N", 0.17, 0.6669, 0.0143], ["N", 0.3358, 0.9992, 0.014], ["N", 0.1673, 0.1655, 0.0149], ["N", 0.3353, 0.4993, 0.0145], ["N", 0.5058, 0.8365, 0.0141], ["N", 0.5009, 0.3323, 0.0149], ["N", 0.6698, 0.6674, 0.0141], ["N", 0.8335, 0.9973, 0.0144], ["N", 0.6664, 0.1645, 0.0143], ["N", 0.8335, 0.499, 0.0149], ["N", 0.0014, 0.831, 0.0144], ["N", 0.0012, 0.3318, 0.0148], ["Ga", 0.1675, 0.6672, 0.0585], ["Ga", 0.3343, 0.0002, 0.0582], ["Ga", 0.1664, 0.1663, 0.0583], ["Ga", 0.3335, 0.4993, 0.0583], ["Ga", 0.5021, 0.8346, 0.058], ["Ga", 0.5001, 0.3335, 0.0585], ["Ga", 0.667, 0.6674, 0.0578], ["Ga", 0.8329, 0.999, 0.0578], ["Ga", 0.6667, 0.166, 0.0582], ["Ga", 0.833, 0.5002, 0.0587], ["Ga", 0.9999, 0.8333, 0.0583], ["Ga", 0.0002, 0.3323, 0.0585], ["N", 0.0, 0.5, 0.0729], ["N", 0.1667, 0.8333, 0.0729], ["N", 0.0, 0.0, 0.0729], ["N", 0.1667, 0.3333, 0.0729], ["N", 0.3333, 0.6667, 0.0729], ["N", 0.3333, 0.1667, 0.0729], ["N", 0.5, 0.5, 0.0729], ["N", 0.6667, 0.8333, 0.0729], ["N", 0.5, 0.0, 0.0729], ["N", 0.6667, 0.3333, 0.0729], ["N", 0.8333, 0.6667, 0.0729], ["N", 0.8333, 0.1667, 0.0729], ["Ga", 0.0, 0.5, 0.117], ["Ga", 0.1667, 0.8333, 0.117], ["Ga", 0.0, 0.0, 0.117], ["Ga", 0.1667, 0.3333, 0.117], ["Ga", 0.3333, 0.6667, 0.117], ["Ga", 0.3333, 0.1667, 0.117], ["Ga", 0.5, 0.5, 0.117], ["Ga", 0.6667, 0.8333, 0.117], ["Ga", 0.5, 0.0, 0.117], ["Ga", 0.6667, 0.3333, 0.117], ["Ga", 0.8333, 0.6667, 0.117], ["Ga", 0.8333, 0.1667, 0.117], ["N", 0.1667, 0.6667, 0.1314], ["N", 0.3333, 1.0, 0.1314], ["N", 0.1667, 0.1667, 0.1314], ["N", 0.3333, 0.5, 0.1314], ["N", 0.5, 0.8333, 0.1314], ["N", 0.5, 0.3333, 0.1314], ["N", 0.6667, 0.6667, 0.1314], ["N", 0.8333, 1.0, 0.1314], ["N", 0.6667, 0.1667, 0.1314], ["N", 0.8333, 0.5, 0.1314], ["N", 0.0, 0.8333, 0.1314], ["N", 1.0, 0.3333, 0.1314], ["Ga", 0.1667, 0.6667, 0.1755], ["Ga", 0.3333, 1.0, 0.1755], ["Ga", 0.1667, 0.1667, 0.1755], ["Ga", 0.3333, 0.5, 0.1755], ["Ga", 0.5, 0.8333, 0.1755], ["Ga", 0.5, 0.3333, 0.1755], ["Ga", 0.6667, 0.6667, 0.1755], ["Ga", 0.8333, 1.0, 0.1755], ["Ga", 0.6667, 0.1667, 0.1755], ["Ga", 0.8333, 0.5, 0.1755], ["Ga", 0.0, 0.8333, 0.1755], ["Ga", 1.0, 0.3333, 0.1755], ["N", 0.0, 0.5, 0.1899], ["N", 0.1667, 0.8333, 0.1899], ["N", 0.0, 0.0, 0.1899], ["N", 0.1667, 0.3333, 0.1899], ["N", 0.3333, 0.6667, 0.1899], ["N", 0.3333, 0.1667, 0.1899], ["N", 0.5, 0.5, 0.1899], ["N", 0.6667, 0.8333, 0.1899], ["N", 0.5, 0.0, 0.1899], ["N", 0.6667, 0.3333, 0.1899], ["N", 0.8333, 0.6667, 0.1899], ["N", 0.8333, 0.1667, 0.1899], ["Ga", 0.0, 0.5, 0.234], ["Ga", 0.1667, 0.8333, 0.234], ["Ga", 0.0, 0.0, 0.234], ["Ga", 0.1667, 0.3333, 0.234], ["Ga", 0.3333, 0.6667, 0.234], ["Ga", 0.3333, 0.1667, 0.234], ["Ga", 0.5, 0.5, 0.234], ["Ga", 0.6667, 0.8333, 0.234], ["Ga", 0.5, 0.0, 0.234], ["Ga", 0.6667, 0.3333, 0.234], ["Ga", 0.8333, 0.6667, 0.234], ["Ga", 0.8333, 0.1667, 0.234], ["N", 0.1667, 0.6667, 0.2484], ["N", 0.3333, 1.0, 0.2484], ["N", 0.1667, 0.1667, 0.2484], ["N", 0.3333, 0.5, 0.2484], ["N", 0.5, 0.8333, 0.2484], ["N", 0.5, 0.3333, 0.2484], ["N", 0.6667, 0.6667, 0.2484], ["N", 0.8333, 1.0, 0.2484], ["N", 0.6667, 0.1667, 0.2484], ["N", 0.8333, 0.5, 0.2484], ["N", 0.0, 0.8333, 0.2484], ["N", 1.0, 0.3333, 0.2484], ["H", 0.3333, 1.0, 0.2714], ["H", 0.1667, 0.1667, 0.2714], ["H", 0.3333, 0.5, 0.2714], ["H", 0.5, 0.8333, 0.2714], ["H", 0.6667, 0.6667, 0.2714], ["H", 0.6667, 0.1667, 0.2714], ["H", 0.8333, 0.5, 0.2714], ["H", 0.0, 0.8333, 0.2714], ["H", 1.0, 0.3333, 0.2714], ["Zr", 0.3411, 0.0256, 0.931], ["Zr", 0.6347, 0.6039, 0.7506], ["O", 0.6519, 0.8083, 0.9561], ["Zr", 0.1748, 0.6749, 0.6978], ["O", 0.5038, 0.1861, 0.7223], ["O", 0.206, 0.5641, 0.9007], ["O", 0.0363, 0.8835, 0.7836], ["O", 0.5953, 0.7563, 0.779], ["Zr", 0.4361, 0.3316, 0.7036], ["Zr", 0.3449, 0.2957, 0.819], ["O", 0.3492, 0.7166, 0.7236], ["O", 0.6276, 0.4587, 0.7222], ["O", 0.8083, 0.1222, 0.7287], ["O", 0.4772, 0.4961, 0.6732], ["O", 0.3244, 0.0992, 0.7914], ["O", 0.6475, 0.8054, 0.6709], ["Mg", 0.6576, 0.6472, 0.939], ["O", 0.6778, 0.2164, 0.784], ["O", 0.4611, 0.9308, 0.7942], ["O", 0.4606, 0.4546, 0.7884], ["Mg", 0.6564, 0.0015, 0.8153], ["O", 0.0575, 0.355, 0.7889], ["O", 0.4252, 0.5181, 0.7305], ["Zr", 0.5429, 0.3661, 0.8802], ["Zr", 0.8338, 0.4812, 0.9345], ["O", 0.8412, 0.0881, 0.7889], ["O", 0.2156, 0.3548, 0.84], ["O", 0.873, 0.03, 0.8509], ["O", 0.01, 0.659, 0.907], ["O", 0.1676, 0.9956, 0.9079], ["Zr", 0.8405, 0.1862, 0.8788], ["O", 0.1756, 0.2187, 0.7855], ["Zr", 0.2375, 0.3975, 0.7581], ["O", 0.3475, 0.1751, 0.6733], ["Zr", 0.0139, 0.1838, 0.8192], ["Mg", 0.829, 0.8227, 0.6955], ["O", 0.6889, 0.3311, 0.9594], ["O", 0.4931, 0.1712, 0.9015], ["O", 0.8714, 0.84, 0.8983], ["O", 0.8037, 0.3488, 0.7277], ["O", 0.6741, 0.1378, 0.847], ["Mg", 0.3469, 0.0168, 0.6952], ["O", 0.4477, 0.2284, 0.8454], ["O", 0.5999, 0.8147, 0.8363], ["O", 0.168, 0.3197, 0.9585], ["O", 0.7518, 0.6285, 0.7894], ["Zr", 0.6967, 0.8423, 0.8766], ["O", 0.0051, 0.516, 0.9601], ["Mg", 0.7657, 0.3288, 0.8238], ["O", 0.375, 0.3769, 0.899], ["Zr", 0.1839, 0.9245, 0.8186], ["O", 0.8375, 0.6582, 0.9572], ["O", 0.1412, 0.3033, 0.6733], ["O", 0.6908, 0.3397, 0.6749], ["O", 0.2804, 0.586, 0.7807], ["Zr", 0.8701, 0.6338, 0.869], ["O", 0.6656, 0.7725, 0.7252], ["O", 0.2734, 0.6302, 0.8454], ["Zr", 0.0399, 0.0116, 0.8787], ["Zr", 0.1828, 0.6603, 0.9384], ["Zr", 0.6708, 0.1609, 0.7015], ["O", 0.8358, 0.1609, 0.959], ["O", 0.6837, 0.9992, 0.8996], ["Zr", 0.334, 0.5158, 0.8761], ["O", 0.342, 0.167, 0.9589], ["O", 0.1736, 0.837, 0.9576], ["O", 0.3144, 0.6451, 0.6698], ["O", 0.0683, 0.3351, 0.7327], ["O", 0.8287, 0.6638, 0.6736], ["O", 0.0321, 0.6251, 0.7318], ["O", 0.8307, 0.1706, 0.673], ["O", 0.7106, 0.5297, 0.9052], ["O", 0.9713, 0.009, 0.7325], ["Zr", 0.8311, 0.5212, 0.703], ["O", 0.2675, 0.2451, 0.7314], ["Mg", 0.5143, 0.8361, 0.9341], ["O", 0.3172, 0.9123, 0.849], ["O", 0.138, 0.7294, 0.7987], ["Mg", 0.4861, 0.0798, 0.8613], ["Mg", 0.7782, 0.9546, 0.7514], ["O", 0.3198, 0.8361, 0.9097], ["Zr", 0.1949, 0.7296, 0.8718], ["O", 0.0013, 0.5309, 0.6746], ["Mg", 0.9976, 0.157, 0.9432], ["Zr", 0.4817, 0.6692, 0.6948], ["Zr", 0.4868, 0.0939, 0.7646], ["Mg", 0.6837, 0.1632, 0.9385], ["O", 0.7562, 0.7122, 0.8496], ["O", 0.0127, 0.58, 0.8498], ["O", 0.5189, 0.688, 0.8961], ["Zr", 0.6088, 0.6457, 0.818], ["O", 0.004, 0.1613, 0.8982], ["O", 0.2587, 0.9684, 0.7363], ["O", 0.348, 0.6894, 0.9598], ["O", 0.9985, 0.992, 0.9588], ["O", 0.4842, 0.4884, 0.8479], ["Zr", 0.8775, 0.282, 0.7614], ["Mg", 0.9984, 0.8399, 0.937], ["Zr", 0.9894, 0.1674, 0.6986], ["O", 0.5128, 0.0226, 0.6742], ["O", 0.912, 0.4769, 0.7901], ["Zr", 0.9541, 0.67, 0.7715], ["O", 0.0499, 0.8272, 0.8551], ["O", 0.5058, 0.4898, 0.9589], ["Zr", 0.4329, 0.7801, 0.7658], ["O", 0.8424, 0.682, 0.7345], ["O", 0.1997, 0.8389, 0.6747], ["O", 0.5442, 0.9779, 0.7397], ["O", 0.9457, 0.3073, 0.8406], ["O", 0.9666, 0.9972, 0.6737], ["Mg", 0.3384, 0.3375, 0.9427], ["O", 0.5031, 0.0049, 0.9554], ["Zr", 0.1518, 0.0491, 0.7535], ["O", 0.8127, 0.3149, 0.907], ["O", 0.1399, 0.0873, 0.8365], ["O", 0.722, 0.4423, 0.8518], ["Zr", 0.1088, 0.5339, 0.8139]]}, "structure_after_r2scan": {"lattice_angstrom": [[9.567, 5.524, 0.0], [-9.567, 5.524, 0.0], [0.0, 0.0, 44.403]], "sites_fractional": [["Ga", 0.9976, 0.5017, 0.6324], ["Ga", 0.1687, 0.8358, 0.6325], ["Ga", 0.9967, 0.0012, 0.6328], ["Ga", 0.1648, 0.332, 0.6328], ["Ga", 0.3293, 0.6643, 0.6283], ["Ga", 0.3329, 0.1685, 0.6317], ["Ga", 0.4986, 0.5004, 0.6309], ["Ga", 0.6642, 0.8329, 0.6301], ["Ga", 0.5011, 0.0023, 0.6324], ["Ga", 0.6686, 0.3344, 0.6329], ["Ga", 0.8317, 0.6667, 0.6319], ["Ga", 0.8325, 0.1681, 0.631], ["N", 0.163, 0.6678, 0.617], ["N", 0.3339, 0.0016, 0.6179], ["N", 0.165, 0.1654, 0.6177], ["N", 0.3306, 0.4967, 0.6167], ["N", 0.4971, 0.8347, 0.617], ["N", 0.5019, 0.3347, 0.618], ["N", 0.6657, 0.6656, 0.6167], ["N", 0.831, 0.0007, 0.6169], ["N", 0.6663, 0.1683, 0.6173], ["N", 0.8325, 0.5009, 0.6175], ["N", 0.0009, 0.8352, 0.6187], ["N", 1.0, 0.3367, 0.6179], ["Ga", 0.1653, 0.6668, 0.5732], ["Ga", 0.3335, 0.0002, 0.5738], ["Ga", 0.1663, 0.1664, 0.5738], ["Ga", 0.3327, 0.4985, 0.573], ["Ga", 0.5001, 0.8344, 0.5731], ["Ga", 0.5007, 0.3335, 0.5738], ["Ga", 0.6667, 0.6662, 0.5731], ["Ga", 0.8334, 0.0004, 0.5733], ["Ga", 0.6666, 0.1671, 0.5735], ["Ga", 0.8332, 0.4999, 0.5737], ["Ga", 0.0003, 0.8339, 0.5741], ["Ga", 0.0004, 0.3343, 0.5738], ["N", 0.0, 0.5, 0.559], ["N", 0.1667, 0.8333, 0.559], ["N", 0.0, 0.0, 0.559], ["N", 0.1667, 0.3333, 0.559], ["N", 0.3333, 0.6667, 0.559], ["N", 0.3333, 0.1667, 0.559], ["N", 0.5, 0.5, 0.559], ["N", 0.6667, 0.8333, 0.559], ["N", 0.5, 0.0, 0.559], ["N", 0.6667, 0.3333, 0.559], ["N", 0.8333, 0.6667, 0.559], ["N", 0.8333, 0.1667, 0.559], ["Ga", 0.0, 0.5, 0.5149], ["Ga", 0.1667, 0.8333, 0.5149], ["Ga", 0.0, 0.0, 0.5149], ["Ga", 0.1667, 0.3333, 0.5149], ["Ga", 0.3333, 0.6667, 0.5149], ["Ga", 0.3333, 0.1667, 0.5149], ["Ga", 0.5, 0.5, 0.5149], ["Ga", 0.6667, 0.8333, 0.5149], ["Ga", 0.5, 0.0, 0.5149], ["Ga", 0.6667, 0.3333, 0.5149], ["Ga", 0.8333, 0.6667, 0.5149], ["Ga", 0.8333, 0.1667, 0.5149], ["N", 0.1667, 0.6667, 0.5005], ["N", 0.3333, 1.0, 0.5005], ["N", 0.1667, 0.1667, 0.5005], ["N", 0.3333, 0.5, 0.5005], ["N", 0.5, 0.8333, 0.5005], ["N", 0.5, 0.3333, 0.5005], ["N", 0.6667, 0.6667, 0.5005], ["N", 0.8333, 1.0, 0.5005], ["N", 0.6667, 0.1667, 0.5005], ["N", 0.8333, 0.5, 0.5005], ["N", 0.0, 0.8333, 0.5005], ["N", 1.0, 0.3333, 0.5005], ["Ga", 0.1667, 0.6667, 0.4564], ["Ga", 0.3333, 1.0, 0.4564], ["Ga", 0.1667, 0.1667, 0.4564], ["Ga", 0.3333, 0.5, 0.4564], ["Ga", 0.5, 0.8333, 0.4564], ["Ga", 0.5, 0.3333, 0.4564], ["Ga", 0.6667, 0.6667, 0.4564], ["Ga", 0.8333, 1.0, 0.4564], ["Ga", 0.6667, 0.1667, 0.4564], ["Ga", 0.8333, 0.5, 0.4564], ["Ga", 0.0, 0.8333, 0.4564], ["Ga", 1.0, 0.3333, 0.4564], ["N", 0.0, 0.5, 0.442], ["N", 0.1667, 0.8333, 0.442], ["N", 0.0, 0.0, 0.442], ["N", 0.1667, 0.3333, 0.442], ["N", 0.3333, 0.6667, 0.442], ["N", 0.3333, 0.1667, 0.442], ["N", 0.5, 0.5, 0.442], ["N", 0.6667, 0.8333, 0.442], ["N", 0.5, 0.0, 0.442], ["N", 0.6667, 0.3333, 0.442], ["N", 0.8333, 0.6667, 0.442], ["N", 0.8333, 0.1667, 0.442], ["Ga", 0.0, 0.5, 0.3979], ["Ga", 0.1667, 0.8333, 0.3979], ["Ga", 0.0, 0.0, 0.3979], ["Ga", 0.1667, 0.3333, 0.3979], ["Ga", 0.3333, 0.6667, 0.3979], ["Ga", 0.3333, 0.1667, 0.3979], ["Ga", 0.5, 0.5, 0.3979], ["Ga", 0.6667, 0.8333, 0.3979], ["Ga", 0.5, 0.0, 0.3979], ["Ga", 0.6667, 0.3333, 0.3979], ["Ga", 0.8333, 0.6667, 0.3979], ["Ga", 0.8333, 0.1667, 0.3979], ["N", 0.1667, 0.6667, 0.3835], ["N", 0.3333, 1.0, 0.3835], ["N", 0.1667, 0.1667, 0.3835], ["N", 0.3333, 0.5, 0.3835], ["N", 0.5, 0.8333, 0.3835], ["N", 0.5, 0.3333, 0.3835], ["N", 0.6667, 0.6667, 0.3835], ["N", 0.8333, 1.0, 0.3835], ["N", 0.6667, 0.1667, 0.3835], ["N", 0.8333, 0.5, 0.3835], ["N", 0.0, 0.8333, 0.3835], ["N", 1.0, 0.3333, 0.3835], ["H", 0.3333, 1.0, 0.3605], ["H", 0.1667, 0.1667, 0.3605], ["H", 0.3333, 0.5, 0.3605], ["H", 0.5, 0.8333, 0.3605], ["H", 0.6667, 0.6667, 0.3605], ["H", 0.6667, 0.1667, 0.3605], ["H", 0.8333, 0.5, 0.3605], ["H", 0.0, 0.8333, 0.3605], ["H", 1.0, 0.3333, 0.3605], ["Ga", 0.0002, 0.4974, 0.0025], ["Ga", 0.1679, 0.8341, 0.0006], ["Ga", 0.0005, 0.9987, 0.9996], ["Ga", 0.1675, 0.3325, 0.9995], ["Ga", 0.3405, 0.668, 0.0016], ["Ga", 0.3333, 0.1666, 0.0011], ["Ga", 0.5028, 0.5, 0.9998], ["Ga", 0.6702, 0.8333, 0.9972], ["Ga", 0.5016, 0.9995, 0.9989], ["Ga", 0.6657, 0.3311, 0.0012], ["Ga", 0.8343, 0.6657, 0.0001], ["Ga", 0.8336, 0.1641, 0.9998], ["N", 0.1695, 0.6671, 0.0143], ["N", 0.3355, 0.9994, 0.0139], ["N", 0.1673, 0.1655, 0.0149], ["N", 0.3351, 0.4996, 0.0145], ["N", 0.5052, 0.8366, 0.014], ["N", 0.5009, 0.3322, 0.0149], ["N", 0.6693, 0.6673, 0.0141], ["N", 0.8333, 0.9974, 0.0144], ["N", 0.6659, 0.1644, 0.0143], ["N", 0.8336, 0.4991, 0.0148], ["N", 0.0011, 0.8312, 0.0143], ["N", 0.0009, 0.3322, 0.0147], ["Ga", 0.1674, 0.6671, 0.0586], ["Ga", 0.3342, 0.0002, 0.0583], ["Ga", 0.1663, 0.1664, 0.0584], ["Ga", 0.3334, 0.4994, 0.0583], ["Ga", 0.502, 0.8347, 0.058], ["Ga", 0.5001, 0.3335, 0.0586], ["Ga", 0.667, 0.6674, 0.0579], ["Ga", 0.8328, 0.999, 0.0579], ["Ga", 0.6666, 0.1659, 0.0583], ["Ga", 0.833, 0.5003, 0.0587], ["Ga", 0.9998, 0.8334, 0.0583], ["Ga", 0.0002, 0.3325, 0.0585], ["N", 0.0, 0.5, 0.0729], ["N", 0.1667, 0.8333, 0.0729], ["N", 0.0, 0.0, 0.0729], ["N", 0.1667, 0.3333, 0.0729], ["N", 0.3333, 0.6667, 0.0729], ["N", 0.3333, 0.1667, 0.0729], ["N", 0.5, 0.5, 0.0729], ["N", 0.6667, 0.8333, 0.0729], ["N", 0.5, 0.0, 0.0729], ["N", 0.6667, 0.3333, 0.0729], ["N", 0.8333, 0.6667, 0.0729], ["N", 0.8333, 0.1667, 0.0729], ["Ga", 0.0, 0.5, 0.117], ["Ga", 0.1667, 0.8333, 0.117], ["Ga", 0.0, 0.0, 0.117], ["Ga", 0.1667, 0.3333, 0.117], ["Ga", 0.3333, 0.6667, 0.117], ["Ga", 0.3333, 0.1667, 0.117], ["Ga", 0.5, 0.5, 0.117], ["Ga", 0.6667, 0.8333, 0.117], ["Ga", 0.5, 0.0, 0.117], ["Ga", 0.6667, 0.3333, 0.117], ["Ga", 0.8333, 0.6667, 0.117], ["Ga", 0.8333, 0.1667, 0.117], ["N", 0.1667, 0.6667, 0.1314], ["N", 0.3333, 1.0, 0.1314], ["N", 0.1667, 0.1667, 0.1314], ["N", 0.3333, 0.5, 0.1314], ["N", 0.5, 0.8333, 0.1314], ["N", 0.5, 0.3333, 0.1314], ["N", 0.6667, 0.6667, 0.1314], ["N", 0.8333, 1.0, 0.1314], ["N", 0.6667, 0.1667, 0.1314], ["N", 0.8333, 0.5, 0.1314], ["N", 0.0, 0.8333, 0.1314], ["N", 1.0, 0.3333, 0.1314], ["Ga", 0.1667, 0.6667, 0.1755], ["Ga", 0.3333, 1.0, 0.1755], ["Ga", 0.1667, 0.1667, 0.1755], ["Ga", 0.3333, 0.5, 0.1755], ["Ga", 0.5, 0.8333, 0.1755], ["Ga", 0.5, 0.3333, 0.1755], ["Ga", 0.6667, 0.6667, 0.1755], ["Ga", 0.8333, 1.0, 0.1755], ["Ga", 0.6667, 0.1667, 0.1755], ["Ga", 0.8333, 0.5, 0.1755], ["Ga", 0.0, 0.8333, 0.1755], ["Ga", 1.0, 0.3333, 0.1755], ["N", 0.0, 0.5, 0.1899], ["N", 0.1667, 0.8333, 0.1899], ["N", 0.0, 0.0, 0.1899], ["N", 0.1667, 0.3333, 0.1899], ["N", 0.3333, 0.6667, 0.1899], ["N", 0.3333, 0.1667, 0.1899], ["N", 0.5, 0.5, 0.1899], ["N", 0.6667, 0.8333, 0.1899], ["N", 0.5, 0.0, 0.1899], ["N", 0.6667, 0.3333, 0.1899], ["N", 0.8333, 0.6667, 0.1899], ["N", 0.8333, 0.1667, 0.1899], ["Ga", 0.0, 0.5, 0.234], ["Ga", 0.1667, 0.8333, 0.234], ["Ga", 0.0, 0.0, 0.234], ["Ga", 0.1667, 0.3333, 0.234], ["Ga", 0.3333, 0.6667, 0.234], ["Ga", 0.3333, 0.1667, 0.234], ["Ga", 0.5, 0.5, 0.234], ["Ga", 0.6667, 0.8333, 0.234], ["Ga", 0.5, 0.0, 0.234], ["Ga", 0.6667, 0.3333, 0.234], ["Ga", 0.8333, 0.6667, 0.234], ["Ga", 0.8333, 0.1667, 0.234], ["N", 0.1667, 0.6667, 0.2484], ["N", 0.3333, 1.0, 0.2484], ["N", 0.1667, 0.1667, 0.2484], ["N", 0.3333, 0.5, 0.2484], ["N", 0.5, 0.8333, 0.2484], ["N", 0.5, 0.3333, 0.2484], ["N", 0.6667, 0.6667, 0.2484], ["N", 0.8333, 1.0, 0.2484], ["N", 0.6667, 0.1667, 0.2484], ["N", 0.8333, 0.5, 0.2484], ["N", 0.0, 0.8333, 0.2484], ["N", 1.0, 0.3333, 0.2484], ["H", 0.3333, 1.0, 0.2714], ["H", 0.1667, 0.1667, 0.2714], ["H", 0.3333, 0.5, 0.2714], ["H", 0.5, 0.8333, 0.2714], ["H", 0.6667, 0.6667, 0.2714], ["H", 0.6667, 0.1667, 0.2714], ["H", 0.8333, 0.5, 0.2714], ["H", 0.0, 0.8333, 0.2714], ["H", 1.0, 0.3333, 0.2714], ["Zr", 0.3385, 0.0263, 0.931], ["Zr", 0.6325, 0.6042, 0.7505], ["O", 0.6487, 0.807, 0.9564], ["Zr", 0.1732, 0.6752, 0.6979], ["O", 0.504, 0.1878, 0.722], ["O", 0.2052, 0.5659, 0.9007], ["O", 0.0345, 0.8844, 0.7832], ["O", 0.5909, 0.7537, 0.779], ["Zr", 0.434, 0.332, 0.7037], ["Zr", 0.3415, 0.2955, 0.8189], ["O", 0.3461, 0.7151, 0.7237], ["O", 0.6259, 0.4594, 0.7219], ["O", 0.8061, 0.1226, 0.7289], ["O", 0.476, 0.4961, 0.6731], ["O", 0.321, 0.0993, 0.7915], ["O", 0.6449, 0.8039, 0.6707], ["Mg", 0.6549, 0.6467, 0.9391], ["O", 0.6742, 0.2166, 0.7834], ["O", 0.4582, 0.9309, 0.7941], ["O", 0.4574, 0.4538, 0.7883], ["Mg", 0.6518, 0.0003, 0.8154], ["O", 0.0545, 0.3547, 0.7888], ["O", 0.4235, 0.5181, 0.7303], ["Zr", 0.5389, 0.3668, 0.8802], ["Zr", 0.8307, 0.4808, 0.9347], ["O", 0.8375, 0.0884, 0.7891], ["O", 0.2121, 0.355, 0.8399], ["O", 0.8693, 0.0302, 0.851], ["O", 0.006, 0.6593, 0.9071], ["O", 0.1652, 0.9973, 0.9078], ["Zr", 0.8363, 0.1859, 0.8786], ["O", 0.1719, 0.2182, 0.7854], ["Zr", 0.2345, 0.3983, 0.7582], ["O", 0.3475, 0.1759, 0.6732], ["Zr", 0.0105, 0.1842, 0.8193], ["Mg", 0.8262, 0.8222, 0.6953], ["O", 0.6874, 0.3309, 0.9595], ["O", 0.4887, 0.1713, 0.9013], ["O", 0.8678, 0.8409, 0.8986], ["O", 0.8044, 0.3509, 0.7274], ["O", 0.6695, 0.1374, 0.8468], ["Mg", 0.3479, 0.0181, 0.6953], ["O", 0.4448, 0.2289, 0.8452], ["O", 0.5966, 0.8142, 0.8364], ["O", 0.166, 0.3189, 0.9587], ["O", 0.7497, 0.6287, 0.7894], ["Zr", 0.6936, 0.8429, 0.8766], ["O", 0.0036, 0.5174, 0.9599], ["Mg", 0.759, 0.3278, 0.8237], ["O", 0.3712, 0.3773, 0.8991], ["Zr", 0.1789, 0.9245, 0.8186], ["O", 0.8348, 0.6577, 0.9573], ["O", 0.1422, 0.3029, 0.6734], ["O", 0.6913, 0.3409, 0.6747], ["O", 0.2763, 0.5862, 0.7806], ["Zr", 0.8666, 0.6332, 0.8691], ["O", 0.6641, 0.7735, 0.7253], ["O", 0.269, 0.6305, 0.8455], ["Zr", 0.0362, 0.0114, 0.8788], ["Zr", 0.1806, 0.6616, 0.9382], ["Zr", 0.6707, 0.1621, 0.7015], ["O", 0.8337, 0.1611, 0.9591], ["O", 0.6798, 0.9997, 0.8996], ["Zr", 0.3306, 0.5163, 0.876], ["O", 0.3405, 0.1672, 0.959], ["O", 0.1716, 0.8377, 0.9576], ["O", 0.3139, 0.6464, 0.6697], ["O", 0.0665, 0.3361, 0.7326], ["O", 0.8275, 0.6642, 0.6734], ["O", 0.0304, 0.6284, 0.7315], ["O", 0.8307, 0.1716, 0.6729], ["O", 0.7071, 0.5292, 0.9052], ["O", 0.9714, 0.0116, 0.7326], ["Zr", 0.8297, 0.5223, 0.7031], ["O", 0.2664, 0.2462, 0.7316], ["Mg", 0.5125, 0.8357, 0.9343], ["O", 0.3135, 0.9124, 0.8485], ["O", 0.1332, 0.7287, 0.7991], ["Mg", 0.4816, 0.0797, 0.8612], ["Mg", 0.7793, 0.9563, 0.7515], ["O", 0.3162, 0.8368, 0.9094], ["Zr", 0.1913, 0.7309, 0.8715], ["O", 0.0008, 0.532, 0.6745], ["Mg", 0.9951, 0.157, 0.9432], ["Zr", 0.4793, 0.6687, 0.6948], ["Zr", 0.482, 0.0925, 0.7643], ["Mg", 0.6819, 0.1625, 0.9385], ["O", 0.7529, 0.7126, 0.8498], ["O", 0.0083, 0.5797, 0.8499], ["O", 0.5163, 0.6885, 0.8962], ["Zr", 0.6067, 0.6454, 0.8179], ["O", 1.0, 0.1611, 0.8983], ["O", 0.2609, 0.9714, 0.7367], ["O", 0.3446, 0.6891, 0.9597], ["O", 0.9972, 0.9923, 0.9589], ["O", 0.4809, 0.4884, 0.8479], ["Zr", 0.8746, 0.2825, 0.7616], ["Mg", 0.9952, 0.8396, 0.937], ["Zr", 0.9885, 0.1684, 0.6985], ["O", 0.5138, 0.0242, 0.674], ["O", 0.9088, 0.4761, 0.7898], ["Zr", 0.951, 0.67, 0.7716], ["O", 0.047, 0.827, 0.8552], ["O", 0.5042, 0.4893, 0.959], ["Zr", 0.43, 0.7798, 0.7659], ["O", 0.8391, 0.6817, 0.7346], ["O", 0.2, 0.8405, 0.6748], ["O", 0.5405, 0.9772, 0.7395], ["O", 0.9408, 0.3068, 0.8403], ["O", 0.9642, 0.9975, 0.6737], ["Mg", 0.3365, 0.3376, 0.9428], ["O", 0.5006, 0.0046, 0.9553], ["Zr", 0.1518, 0.0514, 0.7537], ["O", 0.8097, 0.315, 0.9068], ["O", 0.1355, 0.0869, 0.8366], ["O", 0.7177, 0.4433, 0.8516], ["Zr", 0.1047, 0.533, 0.8142]]}, "definitions": "The barrier for holes is the channel's valence edge less the insulator's, and that for electrons is the insulator's conduction edge less the channel's. By our own rule, the glass's valence edge passes over one filled level for every 20 anions, which in oxides usually puts it 0.2 to 0.7 eV under the highest, and with nitrogen can put it further. Its conduction edge passes over up to as many empty levels that are spread over fewer than ten atoms.", "notes_on_the_results": {"known_limit": "Against 12 measured cases on GaN and SiC, ten of this method's conduction edges were within about 0.8 eV, as often high as low. MgO's was about 3 eV too low, and that of an oxide of Al and Ti 1.5 eV too high. So a change in the barrier for electrons between insulators was no better than predicting none. "}, "run_times": ["r²SCAN and HSE06 on the channel's crystal (4 atoms): 11 s on 16 vCPUs (Intel Xeon).", "melt, quench and vibrations of the glass with PET-MAD, 6 runs (108 atoms): 1,157 to 1,258 s each on 4 vCPUs (Intel Xeon).", "r²SCAN relaxation of the glass in the DFT code, 6 runs (108 atoms): 94 to 515 s each on 16 vCPUs (AMD EPYC, Intel Xeon).", "levels of the glass in the DFT code, once with HSE06 and twice with dielectric-dependent PBE0, 6 runs (108 atoms): 250 to 481 s each on 16 vCPUs (AMD EPYC).", "melt and quench of the insulator on the channel with PET-MAD, 10 runs (285 atoms): 736 to 1,942 s each on 16 vCPUs (AMD EPYC, Intel Xeon).", "r²SCAN relaxation of the stack in the DFT code, 10 runs (375 atoms): 275 to 1,106 s each on 16 vCPUs (AMD EPYC, Intel Xeon)."]}